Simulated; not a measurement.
{"formula": "CaPb4Te5", "space_group": "I4/mmm", "property": "effective masses", "method": {"name": "r²SCAN+rVV10 without spin–orbit coupling or phonons, as the bare bands' conductivity masses, averaged over each edge's carriers at 300 K", "program": "Our DFT code and BoltzTraP2 26.3.1", "known_error": "In our tests on two lead chalcogenides, of whose gaps spin–orbit coupling takes much, masses without it were about four times the measured ones or more."}, "notes": ["A carrier's mass is the harmonic mean over directions.", "The distance to the next band is the least at one k-point, among the states within 0.1 eV of the edge.", "Coordinates of k are in the reciprocal axes of the conventional cell.", "The remaining notes are on the crystal's structure and ground state.", "The ground state's two gaps alone don't show whether spin–orbit coupling has inverted the bands.", "Without spin–orbit coupling, the gap in r²SCAN+rVV10 of a compound of Pb, Bi or Po can be far wider than the real one, as it is in PbTe and Bi₂Te₃.", "With spin–orbit coupling a gap in r²SCAN+rVV10 is usually too narrow, unless the bands are inverted, so it needn't be nearer the real one than the gap without."], "caution": "Some of these results are doubtful; see the notes after them.", "structure": {"cell": {"a": 4.573, "c": 32.375}, "sites": [["Ca", "2a", 0, 0, 0], ["Pb", "4e", 0, 0, 0.1998], ["Pb", "4e", 0, 0, 0.4002], ["Te", "2b", 0, 0, 0.5], ["Te", "4e", 0, 0, 0.0985], ["Te", "4e", 0, 0, 0.2999]], "relaxed_in": "r²SCAN+rVV10", "starting_structure": "a calculated one from the Alexandria database"}, "values": {"electron_mass_mₑ": 0.23, "electron_masses_by_direction_mₑ": {"in the ab plane": 0.17, "along c": 1.2}, "electron_density_of_states_mass_mₑ": 0.86, "effective_density_of_conduction_states_at_300_K_per_cm3": 2e+19, "conduction_bottom_at": "near k = (0.47, 0, 0.04)", "distance_to_the_next_conduction_band_eV": 0.03, "hole_mass_mₑ": 0.22, "hole_masses_by_direction_mₑ": {"in the ab plane": 0.16, "along c": 0.88}, "hole_density_of_states_mass_mₑ": 0.87, "effective_density_of_valence_states_at_300_K_per_cm3": 2e+19, "valence_top_at": "near k = (0.47, 0, 0.04)", "distance_to_the_next_valence_band_eV": 0.01}, "ground_state": {"method": "r²SCAN+rVV10", "program": "our DFT code", "energy_above_hull_meV_per_atom": 6, "magnetic_order": "none"}, "repeats": [{"of": "a calculation of effective masses", "report": ["Carrier masses, on the structure that our DFT code relaxed, by BoltzTraP2 on VASP's bands in r²SCAN+rVV10 without spin–orbit coupling, whose gap is 1.28 eV. They are averaged over the carriers in all of a band edge's valleys at 300 K, with one relaxation time. Below, k is in the reciprocal axes of the conventional cell.", "Electrons, whose edge lies at a point near k = (0.47, 0, 0.04): 0.17 mₑ in the ab plane and 1.17 along c, with a harmonic mean of 0.23. Their density-of-states mass, with all bands and valleys, is 0.86 mₑ. At the edge's own wavevector, the next band lies 0.17 eV higher. Among the states within 0.1 eV of the edge, that vertical distance falls to about 0.03 eV.", "Holes, whose edge lies at a point near k = (0.47, 0, 0.04): 0.16 mₑ in the ab plane and 0.89 along c, with a harmonic mean of 0.22. Their density-of-states mass, with all bands and valleys, is 0.90 mₑ. At the edge's own wavevector, the next band lies 0.18 eV lower. Among the states within 0.1 eV of the edge, that vertical distance falls to about 0.01 eV.", "Each run chooses its own uniform k-mesh, which here has 243 points, so part of any difference from another run may be the mesh's."], "run_times": {"this_calculation": ["BoltzTraP2, band interpolation and Boltzmann transport (10 atoms, 10 bands, 621 irreducible k-points): 29 s on 4 vCPUs (AMD EPYC)."]}}], "notes_on_the_results": {"notes": ["Spin–orbit coupling, which is left out, takes much of HSE06's gap, so the real masses may be far from these, and even several times lighter."]}, "run_times": {"this_property": ["Our DFT code, r²SCAN+rVV10 single point with band energies, 2 runs (10 atoms, 25 k-points): 6 s (bands at 2 k-points) and 12 s (bands at 30 k-points) on 4 vCPUs (Intel Xeon).", "Our DFT code, r²SCAN+rVV10 single point with band energies, 5 runs (10 atoms, 25 k-points): from 12 s (bands at 130 k-points) to 19 s (bands at 320 k-points) on 16 vCPUs, summing to 80 s.", "BoltzTraP2, band interpolation and Boltzmann transport (10 atoms, 10 bands, 621 irreducible k-points): 28 s on 4 vCPUs (AMD EPYC).", "Together these used 24 vCPU-minutes."]}}